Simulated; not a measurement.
{"formula": "RaLa2PtO5", "space_group": "P4/mbm", "property": "refractive index and optical absorption", "method": {"name": "r²SCAN by independent particles, moved to HSE06's gap, without excitons, local fields, phonons or spin–orbit coupling", "program": "dft", "known_error": "In our tests on 54 crystals with direct gaps over 1.2 eV, it missed the refractive index measured below the gap by 3% on average, while Abbe numbers were about a quarter too high, and absorption near the edge was often only half the measured."}, "notes": ["If p, d or f levels of Pt form a band edge, spin–orbit coupling mixes them, which can brighten a weak or forbidden transition, though not one that parity forbids, and can shrink the spread between polarisations. r²SCAN misplaces the f levels of La, so the transitions from or to them are unreliable.", "If this gap lies between the filled and the empty d levels of Pt, excitations within that shell can absorb light far below it.", "The onsets share the error of HSE06's gap. We have no test on such crystals, and in our tests on nine compounds of Pd, Pt or Ir without moments, none an oxide, fluoride or chloride, HSE06 missed the measured gap by 0.3 eV on average, either way.", "Coordinates of k are in the reciprocal axes of the conventional cell.", "The remaining notes are on the crystal's structure and ground state.", "Nearly all the compounds of Ra from which the hull is built are copies of like elements' compounds, so a missing competing phase is likelier than usual.", "In our tests on compounds of Rh, Ir, Pd, Pt or Au with oxygen or a halogen, the gap in r²SCAN was typically 30 to 50% narrower than HSE06's, which may itself be too wide.", "With spin–orbit coupling a gap in r²SCAN is usually too narrow, so it needn't be nearer the real one than the gap without."], "caution": "Some of these results are doubtful; see the notes after them.", "structure": {"cell": {"a": 6.946, "c": 5.987}, "sites": [["Ra", "2a", 0, 0, 0], ["La", "4h", 0.1759, 0.6759, 0.5], ["Pt", "2d", 0, 0.5, 0], ["O", "2b", 0, 0, 0.5], ["O", "8k", 0.3611, 0.8611, 0.2492]], "relaxed_in": "r²SCAN", "starting_structure": "a guess, made by putting other elements into another crystal's structure, with its cell estimated from like compounds, by learned potentials and a fit to DFT's volumes"}, "values": {"refractive_index_at_long_wavelengths": 2.22, "electronic_permittivity": 4.95, "refractive_index_at_589_nm": 2.29, "refractive_index_at_589_nm_by_polarisation": {"across c": 2.28, "along c": 2.32}, "birefringence_at_long_wavelengths": 0.037, "birefringence_at_589_nm": 0.047, "abbe_number": 25, "onset_of_direct_absorption_at_1_per_μm_eV": 4.03, "onset_above_band_gap_eV": 0.3, "onset_of_direct_absorption_at_10_per_μm_eV": 4.22, "direct_absorption_at_589_nm_per_μm": 0, "efficiency_of_an_ideal_solar_cell_0.5_μm_thick_by_direct_absorption_percent": 0.0}, "ground_state": {"method": "r²SCAN", "program": "dft", "energy_above_hull_meV_per_atom": 0, "magnetic_order": "none"}, "notes_on_the_results": {"notes": ["Every transition is moved up by 0.95 eV, which makes the least direct gap 4.02 eV, as in HSE06. The band gap in HSE06 is 3.73 eV, and without phonons nothing is absorbed between the two.", "The transition across r²SCAN's least direct gap, at a point near k = (0.22, 0.22, 0.5), is weak: its Kane energy 2|p|²/m is 0.17 eV, as a mean over polarisations (0.00 across c and 0.52 along c). The first transition at that point whose mean Kane energy is 1 eV or more lies 2.40 eV higher.", "Some polarisation reaches 1 per μm at 4.02 eV, and at 4.16 eV all of them do, a spread of 0.14 eV. By axis, it is first reached at 4.16 eV across c and 4.02 eV along c.", "Up to 11 eV, the mean ε₂, smoothed by 0.1 eV, has peaks of 2.5 at 4.8 eV, 6.4 at 6.6 eV, 6.8 at 7.7 eV and 5.9 at 9.0 eV.", "Spin–orbit coupling, which is left out, narrows the least direct gap by 0.25 eV, and may move the onsets by as much."]}, "run_times": {"this_property": ["HSE06 single point with band energies (18 atoms, 36 k-points, bands at 6 k-points): 24 s on 32 vCPUs (Intel Xeon).", "r²SCAN single point with independent-particle optics, 2 runs (18 atoms, 54 k-points): 45 s (1 k-point for the optics, 98 empty bands) and 11 min (128 empty bands, k·p interpolation between the k-points) on 4 vCPUs (Intel Xeon).", "Together these used 61 vCPU-minutes."]}}